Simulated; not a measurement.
{"formula": "SrCa5S6", "space_group": "C2/m", "property": "point defect", "of": {"defect": "La on Ca's site", "site": ["Ca", "4g", 0, 0.3331, 0]}, "method": {"name": "DD-RSH-CAM supercell at one k-point, with the atoms held where r²SCAN left them after a search in PBEsol, and corrected for its size", "program": "VASP 6.6.1, with our DFT code for the band gap and the permittivities, and pydefect 0.10.1 for the correction", "known_error": "Seventeen donors' levels were 0.19 eV from measured ones on average, but the six deeper than 0.1 eV were 0.4 off and the worst 1.7."}, "notes": ["Charges from +1 to −3 were calculated, in a supercell of 48 atoms whose images lie 10.8 Å apart. There, at one mean-value k-point, away from Γ, VASP relaxed 22 defect structures with PBEsol, and then, with r²SCAN, the best at each charge that the defect held. A relaxation stops, often at its first step in the second functional, once it is predicted to gain under 4 meV more in the first or 8 meV in the second, and that gain is counted. One that runs out of steps may have up to 50 meV left. The size correction (after Kumagai and Oba) uses a static permittivity of 11.0. Of three sites it is on the one that is lowest at a charge of +1, by 0.00 and 0.01 eV in PBEsol. Its other charges were started only there, and on another site its levels may differ.", "Only the nearest neighbours are listed, so longer bonds may be left out.", "The remaining notes are on the crystal's structure and ground state.", "The gap in r²SCAN is typically 20 to 30% too narrow, by our tests."], "caution": "Some of these results are doubtful; see the notes after them.", "structure": {"cell": {"a": 7.053, "b": 12.215, "c": 7.05, "beta": 109.49}, "sites": [["Sr", "2a", 0, 0, 0], ["Ca", "2d", 0, 0.5, 0.5], ["Ca", "4g", 0, 0.3331, 0], ["Ca", "4h", 0, 0.1664, 0.5], ["S", "4i", 0.2561, 0, 0.7447], ["S", "8j", 0.2446, 0.3294, 0.746]], "relaxed_in": "r²SCAN", "starting_structure": "a calculated one from the Alexandria database"}, "values": {"host_band_gap_eV": 4.23, "stable_charges": [1, 0], "further_charges_may_be_stable": true, "transition_levels": [{"charges": "+1/0", "above_valence_band_eV": null, "below_conduction_band_eV": null}]}, "ground_state": {"method": "r²SCAN", "program": "our DFT code", "energy_above_hull_meV_per_atom": 10, "magnetic_order": "none"}, "notes_on_the_results": {"notes": ["VASP then ran DD-RSH-CAM on five of the defect's structures and on the perfect cell, with the atoms held. Those are the states that were stable in r²SCAN or might become so, with any other spin that lay lowest in PBEsol but that neither of the two could hold, and the hybrid hasn't tested any other charge. The valence-band top is the perfect cell's highest level, moved by r²SCAN's step from its k-point to the true top, and the gap of 4.2 eV is DD-RSH-CAM's by our DFT code. DD-RSH-CAM's share of exact exchange falls from 100% at short range to 22% at long range, which is the inverse of the crystal's electronic permittivity, and is half way between at 0.4 Å.", "A carrier that is widely spread in r²SCAN isn't shown to be localised in the hybrid. In so small a cell its exchange with itself and the size correction then make its level too deep, so that isn't settled.", "As the Fermi level rises through the gap, the defect's charge goes from +1 to 0. (+1/0) isn't settled, and came out 3.85 eV above the valence-band top and 0.39 eV below the conduction-band bottom. No negative state was found to be stable in the gap (though the crossing (0/−1) lies only 0.03 eV inside the conduction band).", "Counting from the valence-band top, the study from r²SCAN's energies, in HSE06's gap of 3.4 eV, has (+1/0) shallow, about 0.048 eV from the conduction-band bottom by a hydrogen-like model.", "At a charge of +1, it has 6 S at 2.89 Å, where Ca had 6 S at 2.87 Å. At a charge of 0, with one unpaired electron and 44% of the atoms' spin on one La, it has 6 S at 2.90 to 2.92 Å, where Ca had 6 S at 2.87 Å.", "Where La has a partly filled d or f shell, its levels are less sure, since its structures and spins come from semilocal functionals, and a hybrid too can misplace such a shell. At a charge of −1 the extra electrons spread widely from each of the search's usual starting structures that settled in PBEsol, whose conduction band lies too low. So four distorted starting structures were relaxed again at a k-point where that band lies 0.42 eV higher. None gave a settled structure with those electrons localised in the gap. A DX centre isn't ruled out."]}, "run_times": {"this_property": ["Our DFT code, r²SCAN DFPT permittivity and Born charges with their ground state (12 atoms, 36 k-points, further k-points of its own for the field's response): 18 s on 16 vCPUs (AMD EPYC).", "Our DFT code, RPA@r²SCAN dielectric matrix at one q-point with its ground state (12 atoms, 3 k-points, 1,194 empty bands, 150 eV screening cutoff): 31 s on 16 vCPUs (Intel Xeon).", "Our DFT code, DD-RSH-CAM single point (12 atoms, 36 k-points): 68 s on 16 vCPUs (Intel Xeon).", "Our DFT code, DD-RSH-CAM's screened stand-in single point with band energies (12 atoms, 36 k-points, bands at 1 k-point): 73 s on 16 vCPUs (Intel Xeon).", "Our DFT code, r²SCAN single point (12 atoms, 36 k-points): 7 s on 4 vCPUs (AMD EPYC).", "Our DFT code, HSE06 single point with band energies (12 atoms, 36 k-points, bands at 1 k-point): 30 s on 16 vCPUs (AMD EPYC).", "Our DFT code, r²SCAN single point with band energies (12 atoms, 4×4×4 k-mesh, bands at 4 k-points): 8 s on 4 vCPUs (AMD EPYC).", "Our DFT code, r²SCAN DFPT Γ-point phonons, permittivity and Born charges with their ground state (12 atoms, 36 k-points, further k-points of its own for the field's response): 26 s on 16 vCPUs (AMD EPYC).", "pydefect, finite-size charge corrections, 30 runs: 2 to 4 s each on 4 vCPUs, summing to 75 s.", "Its runs, timed or not, include those on the perfect crystal, and the semilocal search for the defect's structures."]}}